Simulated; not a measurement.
{"formula": "CePdCl6", "space_group": "P-1", "property": "refractive index and optical absorption", "method": {"name": "r²SCAN+rVV10 by independent particles, moved to HSE06's gap, without excitons, local fields, phonons or spin–orbit coupling", "program": "dft", "known_error": "In our tests on 54 crystals with direct gaps over 1.2 eV, it missed the refractive index measured below the gap by 3% on average, while Abbe numbers were about a quarter too high, and absorption near the edge was often only half the measured."}, "notes": ["The onsets share the error of HSE06's gap. In our three tests on gaps that end in an empty f level, HSE06 without spin–orbit coupling lay 0 to 1.1 eV above the measured optical gap.", "Coordinates of k are in the reciprocal axes of the conventional cell."], "caution": "Some of these results are doubtful; see the notes after them.", "values": {"refractive_index_at_long_wavelengths": 2.22, "electronic_permittivity": 4.93, "refractive_index_at_589_nm": 2.72, "refractive_index_at_589_nm_by_polarisation": {"at 3° from b": 2.56, "nearly perpendicular to the bc plane": 2.65, "at 32° from c": 2.93}, "birefringence_at_long_wavelengths": 0.232, "birefringence_at_589_nm": 0.371, "abbe_number": null, "onset_of_direct_absorption_at_1_per_μm_eV": 2.01, "onset_above_band_gap_eV": 0.08, "onset_of_direct_absorption_at_10_per_μm_eV": 2.43, "direct_absorption_at_589_nm_per_μm": 4.4, "efficiency_of_an_ideal_solar_cell_0.5_μm_thick_by_direct_absorption_percent": 21.9}, "structure": {"cell": {"a": 6.029, "b": 6.719, "c": 6.957, "alpha": 55.95, "beta": 67.89, "gamma": 90}, "sites": [["Ce", "1a", 0, 0, 0], ["Pd", "1e", 0.5, 0.5, 0], ["Cl", "2i", -0.049, 0.7739, 0.4561], ["Cl", "2i", 0.2816, 0.4419, 0.8151], ["Cl", "2i", 0.4341, 0.8918, 0.8318]], "relaxed_in": "r²SCAN+rVV10", "starting_structure": "a calculated one from the Alexandria database"}, "ground_state": {"method": "r²SCAN+rVV10", "program": "dft", "energy_above_hull_meV_per_atom": 91, "magnetic_order": "none"}, "notes_on_the_results": {"notes": ["Every transition is moved up by 1.24 eV, which makes the least direct gap 1.95 eV, as in HSE06. That is also its band gap, to within 0.02 eV.", "The transition across r²SCAN+rVV10's least direct gap, at the zone-boundary point k = (0.5, 0, 0.5), is forbidden or nearly so: its Kane energy 2|p|²/m is under 0.01 eV. No transition at that point up to 3.0 eV higher has a mean Kane energy of 1 eV.", "Some polarisation reaches 1 per μm at 1.98 eV, and at 2.08 eV all of them do, a spread of 0.10 eV. The first polarisation lies at 38° from b and the last at 54° from c, 90° apart.", "Up to 9 eV, the mean ε₂, smoothed by 0.1 eV, has peaks of 4.9 at 2.7 eV and 4.0 at 5.8 eV.", "Light of 589 nm lies above the direct gap, so the index there is the real part of a complex one, which we haven't tested and which can change fast with the wavelength. The mean index rises by 0.2444 from 656 to 486 nm, for an Abbe number of 7.0, which doesn't count, since the crystal absorbs at or near those wavelengths.", "Sunlight (AM1.5G) offers 16.3 mA/cm² above the band gap of 1.93 eV, of which a film 500 nm thick on a mirror, with no reflection at its front, absorbs 14.6. With only the radiative loss of a perfect absorber with that gap, a film's efficiency would be 21.9%. That is as uncertain as the absorption near the edge.", "The shift exceeds the gap that it corrects, so the strength of the absorption near the edge is uncertain. Local fields would lower the index and the absorption most for light polarised perpendicular to its layers. In our tests on four layered semiconductors, that index less the one within the layers was 0.2 to 0.6 too high, so a large birefringence may be half the real one, and a small one many times too small or of the wrong sign. r²SCAN+rVV10 misplaces the f levels of Ce, so the transitions from or to them are unreliable.", "Spin–orbit coupling, which is left out, narrows the band gap by 0.07 eV, and may move the onsets by as much.", "The remaining notes are on the crystal's structure and ground state.", "The crystal's relaxation moved far from the starting structure.", "In our tests on compounds of Rh, Ir, Pd, Pt or Au with oxygen or a halogen, so narrow a gap in r²SCAN+rVV10 was typically 45 to 65% narrower than HSE06's, which may itself be too wide."]}, "run_times": {"this_property": ["HSE06 single point with band energies (8 atoms, 80 k-points, bands at 4 k-points): 2.3 min on 16 vCPUs (Intel Xeon).", "r²SCAN+rVV10 single point with independent-particle optics (8 atoms, 180 k-points, 92 bands, k·p interpolation between the k-points): 30 s on 16 vCPUs (Intel Xeon).", "r²SCAN+rVV10 single point with independent-particle optics (8 atoms, 180 k-points, 1 k-point for the optics, 30 empty bands): 37 s on 16 vCPUs (Intel Xeon).", "Together these used 55 vCPU-minutes."]}}